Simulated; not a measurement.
{"material": "Co(0001) on ZnO(10−10) (wurtzite structure)", "family": "metal films on oxides and halides", "design": {"metal": "Co(0001)", "substrate": "ZnO(10-10)"}, "interface": "Co(0001) on ZnO(10−10) (wurtzite structure)", "metal_structure": "hcp", "model": "A clean film on a clean face, at 0 K. It is strained to a common cell with at least six of its atoms to a layer, and never to a smaller one or a multiple of that, even where the two lattices match, so it usually meets the face at many different sites. The work of adhesion is the work to part them, or twice the metal's surface energy if that is less. The contact angle follows from it by the Young–Dupré equation.", "method": "r²SCAN+rVV10 with PAW at 450 eV, in the DFT code. The learned potential PET-MAD searched for the face's reconstruction and the film's placing, and DFT relaxed the lowest that it found, with the ceramic's lower half held and the film's outer layers rigid. There is no dipole correction. Each material's crystal and surface energy, and an insulator's band edges, were calculated once beforehand, and aren't among this design's timed runs.", "check_against_measurements": {"summary": "The work of adhesion was compared with published wetting, mostly read at second hand (Harding 1970, Ogino 1973, Li 1992, Gladkikh 2015, and others). Nearly all is of liquid drops, whose works were divided by 0.78, the median ratio of the liquids' measured tensions to the calculated surface energies. On 46 pairs, changes were 0.73 J/m² off, against 0.84 for predicting none, but changes of substrate alone were no better than predicting none, and Fe, Co and Ni on silica came out about 1 J/m² too low. So the least change is supported only for a change of metal. A single contact angle, fitted to all pairs, does better, at 0.60. Pairs that reacted in the laboratory were left out, though some are allowed here, such as Ti on MgO. The angle was not scored, and the height and the barrier are unchecked. Three pairs that were found later, on Y₂O₃ and BaTiO₃, were missed by 0.4 to 0.6 J/m², and leave those figures nearly as they are. Only 16 of the listed crystals were compared, so the rest are unchecked, as are films of Sb, Bi and compounds.", "properties": {"work of adhesion": {"bar": "missed, with an error in a change of 0.73 J/m² where at most 0.45 was allowed, and 73% of signs right where 80% were needed", "least_change_taken_as_resolved": "0.8 J/m²"}}, "failed": {"a work of adhesion's change between two substrates": "an error in a change of 0.68 J/m², against a bar of 0.45 and 0.60 for predicting no change"}}, "warnings": ["A barrier below about 1 eV may be no barrier at all, since r²SCAN's Fermi level stops near its own conduction edge, which lies up to 0.8 eV below HSE06's.", "The pair was screened for reactions by a potential with no spin, which can miss this metal's."], "work_of_adhesion_J_per_m2": 1.79, "work_to_part_J_per_m2": 1.79, "work_to_part_before_sides_relax_J_per_m2": 2.47, "work_to_part_by_PET_MAD_J_per_m2": 1.76, "given_back_as_sides_relax_J_per_m2": {"film": 0.2, "ceramic": 0.48}, "contact_angle_degrees": 107, "metal_surface_energy_J_per_m2": 2.55, "ceramic_surface_energy_mean_of_both_faces_J_per_m2": 1.3, "first_layer_above_highest_ceramic_atom_angstrom": 1.99, "first_layer_to_nearest_ceramic_atom": {"Co–Zn": {"least_angstrom": 2.4, "mean_angstrom": 2.71, "film_atoms": 16, "film_atoms_near_the_least": 11, "near_means_within_angstrom": 0.35}, "Co–O": {"least_angstrom": 2.01, "mean_angstrom": 2.66, "film_atoms": 16, "film_atoms_near_the_least": 5, "near_means_within_angstrom": 0.35}}, "in_the_top_angstrom_of_a_cell_of_the_bare_face": "2 O and 2 Zn", "area_angstrom2": 83.8, "film_principal_strains": [0.0269, -0.0307], "angle_as_laid_between_film_shortest_in_plane_bond_and_face_shortest_repeat_degrees": 7.6, "k_mesh": [3, 3, 1], "electron_barrier_with_HSE06_edges_eV": 0.22, "ceramic_HSE06_gap_on_its_mesh_eV": 2.56, "barrier_range_over_the_middle_atoms_eV": 0.46, "barrier_definition": "The bulk's HSE06 conduction edge, lined up on the electrostatic potential at the slab's middle atoms, less the slab's r²SCAN+rVV10 Fermi level. The range is the span of those atoms' line-ups. That span is between single sites of a thin, relaxed slab, and isn't the mean's error. In 173 test designs the innermost atoms alone moved the mean by at most about 0.25 eV.", "bulk_HSE06_and_r2SCAN_edges_seconds_on_16_CPUs": 14, "structure_relaxed_by_PET_MAD": {"cell_angstrom": [[-6.45, 5.195, 0.0], [-3.225, -10.391, 0.0], [0.0, 0.0, 25.449]], "elements": ["Zn", "Zn", "Zn", "Zn", "Zn", "O", "O", "O", "O", "O", "Zn", "Zn", "Zn", "Zn", "Zn", "O", "O", "O", "O", "O", "Zn", "Zn", "Zn", "Zn", "Zn", "O", "O", "O", "O", "O", "Zn", "Zn", "Zn", "Zn", "Zn", "O", "O", "O", "O", "O", "Zn", "Zn", "Zn", "Zn", "Zn", "O", "O", "O", "O", "O", "Zn", "Zn", "Zn", "Zn", "Zn", "O", "O", "O", "O", "O", "Co", "Co", "Co", "Co", "Co", "Co", "Co", "Co", "Co", "Co", "Co", "Co", "Co", "Co", "Co", "Co", "Co", "Co", "Co", "Co", "Co", "Co", "Co", "Co", "Co", "Co", "Co", "Co", "Co", "Co", "Co", "Co", "Co", "Co", "Co", "Co", "Co", "Co", "Co", "Co", "Co", "Co", "Co", "Co", "Co", "Co", "Co", "Co", "Co", "Co", "Co", "Co", "Co", "Co", "Co", "Co", "Co", "Co", "Co", "Co", "Co", "Co", "Co", "Co"], "positions_angstrom": [[-3.228, -5.029, 5.77], [-3.228, 0.166, 5.77], [-6.453, 0.166, 5.77], [-3.228, -10.224, 5.77], [-6.453, -5.029, 5.77], [-3.225, -3.21, 5.5], [-3.225, 1.986, 5.5], [-6.45, 1.986, 5.5], [-3.225, -8.405, 5.5], [-6.45, -3.21, 5.5], [-4.837, -2.612, 6.318], [-4.837, 2.583, 6.318], [-1.612, -2.612, 6.318], [-4.837, -7.808, 6.318], [-8.062, -2.612, 6.318], [-4.84, -0.645, 6.381], [-8.066, -5.841, 6.381], [-1.615, -0.645, 6.381], [-4.84, -5.841, 6.381], [-8.066, -0.645, 6.381], [-4.838, -5.194, 8.28], [-4.838, 0.002, 8.28], [-1.613, -5.194, 8.28], [-1.613, 0.002, 8.28], [-8.063, -5.194, 8.28], [-4.838, -3.222, 8.28], [-4.838, 1.973, 8.28], [-1.613, -3.222, 8.28], [-4.838, -8.418, 8.28], [-8.063, -3.222, 8.28], [-3.224, -2.601, 9.179], [-6.453, -7.81, 9.176], [-6.453, 2.591, 9.148], [-3.224, -7.747, 9.128], [-6.449, -2.596, 9.153], [-3.226, -0.61, 9.254], [-6.441, -5.829, 9.242], [-6.449, 4.566, 9.188], [-3.232, -5.777, 9.281], [-6.449, -0.62, 9.213], [-3.176, -5.206, 11.197], [-3.275, -0.002, 11.15], [-6.443, 0.0, 11.093], [0.009, 0.02, 11.028], [-6.432, -5.282, 11.135], [-3.191, -3.243, 11.052], [-3.275, 1.983, 11.058], [-6.501, 1.97, 11.013], [-3.213, -8.402, 10.977], [-6.436, -3.324, 10.981], [-4.864, -2.759, 11.984], [-4.934, 2.523, 12.044], [-1.61, -2.588, 12.067], [-4.807, -7.956, 11.99], [-8.028, -2.768, 11.974], [-4.882, -0.751, 12.031], [-8.109, -5.809, 12.024], [-1.583, -0.494, 12.059], [-4.82, -5.878, 12.278], [-7.989, -0.754, 12.001], [-11.576, 3.987, 13.931], [-8.362, 1.296, 14.174], [-7.683, -0.974, 13.906], [-6.726, -3.253, 14.08], [-10.757, 1.616, 14.199], [-10.087, -0.688, 14.036], [-9.219, -2.965, 14.116], [-8.353, -5.267, 13.886], [-7.531, -7.501, 14.282], [-12.361, -0.341, 14.027], [-11.618, -2.681, 14.294], [-10.901, -4.977, 13.866], [-9.976, -7.187, 14.176], [-5.935, 1.026, 14.133], [-13.222, -4.53, 14.152], [-9.2, 3.511, 14.165], [-6.321, -0.475, 15.925], [-9.476, 2.168, 16.041], [-8.722, -0.166, 15.954], [-7.862, -2.386, 15.952], [-11.91, 2.517, 15.983], [-11.132, 0.207, 16.022], [-10.254, -2.046, 16.035], [-9.524, -4.367, 15.91], [-8.681, -6.558, 16.028], [-7.105, -4.66, 15.912], [-12.692, -1.681, 16.07], [-11.928, -4.058, 16.03], [-11.103, -6.26, 16.005], [-7.07, 1.83, 16.03], [-7.9, -8.901, 16.049], [-10.35, 4.424, 15.999], [-11.623, 3.879, 17.945], [-8.398, 1.282, 17.945], [-7.592, -0.991, 17.945], [-6.785, -3.264, 17.945], [-10.817, 1.606, 17.945], [-10.01, -0.667, 17.945], [-9.204, -2.94, 17.945], [-8.398, -5.213, 17.945], [-7.592, -7.486, 17.945], [-12.429, -0.342, 17.945], [-11.623, -2.615, 17.945], [-10.817, -4.888, 17.945], [-10.01, -7.161, 17.945], [-5.979, 0.957, 17.945], [-13.236, -4.563, 17.945], [-9.204, 3.555, 17.945], [-6.248, -0.45, 19.949], [-9.473, 2.148, 19.949], [-8.667, -0.125, 19.949], [-7.86, -2.398, 19.949], [-11.892, 2.472, 19.949], [-11.086, 0.199, 19.949], [-10.279, -2.074, 19.949], [-9.473, -4.347, 19.949], [-8.667, -6.62, 19.949], [-7.054, -4.672, 19.949], [-12.698, -1.749, 19.949], [-11.892, -4.022, 19.949], [-11.086, -6.295, 19.949], [-7.054, 1.823, 19.949], [-7.86, -8.893, 19.949], [-10.279, 4.421, 19.949]]}, "structure_relaxed_by_DFT": {"cell_angstrom": [[-6.45, 5.195, 0.0], [-3.225, -10.391, 0.0], [0.0, 0.0, 25.449]], "elements": ["Zn", "Zn", "Zn", "Zn", "Zn", "O", "O", "O", "O", "O", "Zn", "Zn", "Zn", "Zn", "Zn", "O", "O", "O", "O", "O", "Zn", "Zn", "Zn", "Zn", "Zn", "O", "O", "O", "O", "O", "Zn", "Zn", "Zn", "Zn", "Zn", "O", "O", "O", "O", "O", "Zn", "Zn", "Zn", "Zn", "Zn", "O", "O", "O", "O", "O", "Zn", "Zn", "Zn", "Zn", "Zn", "O", "O", "O", "O", "O", "Co", "Co", "Co", "Co", "Co", "Co", "Co", "Co", "Co", "Co", "Co", "Co", "Co", "Co", "Co", "Co", "Co", "Co", "Co", "Co", "Co", "Co", "Co", "Co", "Co", "Co", "Co", "Co", "Co", "Co", "Co", "Co", "Co", "Co", "Co", "Co", "Co", "Co", "Co", "Co", "Co", "Co", "Co", "Co", "Co", "Co", "Co", "Co", "Co", "Co", "Co", "Co", "Co", "Co", "Co", "Co", "Co", "Co", "Co", "Co", "Co", "Co", "Co", "Co"], "positions_angstrom": [[-3.228, -5.029, 5.77], [-3.228, 0.166, 5.77], [-6.453, 0.166, 5.77], [-3.228, -10.224, 5.77], [-6.453, -5.029, 5.77], [-3.225, -3.21, 5.5], [-3.225, 1.986, 5.5], [-6.45, 1.986, 5.5], [-3.225, -8.405, 5.5], [-6.45, -3.21, 5.5], [-4.837, -2.612, 6.318], [-4.837, 2.583, 6.318], [-1.612, -2.612, 6.318], [-4.837, -7.808, 6.318], [-8.062, -2.612, 6.318], [-4.84, -0.645, 6.381], [-8.066, -5.841, 6.381], [-1.615, -0.645, 6.381], [-4.84, -5.841, 6.381], [-8.066, -0.645, 6.381], [-4.838, -5.194, 8.28], [-4.838, 0.002, 8.28], [-1.613, -5.194, 8.28], [-1.613, 0.002, 8.28], [-8.063, -5.194, 8.28], [-4.838, -3.222, 8.28], [-4.838, 1.973, 8.28], [-1.613, -3.222, 8.28], [-4.838, -8.418, 8.28], [-8.063, -3.222, 8.28], [-3.223, -2.608, 9.183], [-6.452, -7.812, 9.187], [-6.451, 2.589, 9.161], [-3.223, -7.77, 9.149], [-6.452, -2.606, 9.163], [-3.225, -0.623, 9.22], [-6.447, -5.832, 9.204], [-6.453, 4.562, 9.182], [-3.23, -5.797, 9.233], [-6.45, -0.631, 9.187], [-3.234, -5.21, 11.142], [-3.25, -0.017, 11.113], [-6.467, -0.021, 11.067], [-0.009, -0.018, 11.046], [-6.435, -5.262, 11.099], [-3.218, -3.236, 11.054], [-3.244, 1.961, 11.057], [-6.492, 1.952, 11.016], [-3.209, -8.436, 10.99], [-6.454, -3.29, 11.001], [-4.868, -2.686, 11.97], [-4.898, 2.483, 12.022], [-1.609, -2.638, 12.05], [-4.8, -7.886, 11.989], [-8.052, -2.727, 11.997], [-4.876, -0.671, 12.013], [-8.09, -5.878, 11.972], [-1.61, -0.602, 12.054], [-4.84, -5.862, 12.134], [-8.044, -0.705, 11.986], [-11.595, 3.976, 14.004], [-8.395, 1.294, 14.207], [-7.65, -0.968, 13.945], [-6.729, -3.234, 14.153], [-10.764, 1.669, 14.257], [-10.046, -0.691, 14.145], [-9.23, -3.013, 14.204], [-8.32, -5.176, 13.837], [-7.502, -7.402, 14.317], [-12.329, -0.322, 14.047], [-11.615, -2.657, 14.358], [-10.866, -4.863, 13.86], [-9.948, -7.105, 14.22], [-5.985, 1.059, 14.094], [-13.261, -4.497, 14.179], [-9.176, 3.579, 14.185], [-6.338, -0.4, 15.98], [-9.511, 2.216, 16.152], [-8.73, -0.092, 16.077], [-7.902, -2.326, 16.078], [-11.948, 2.558, 16.107], [-11.162, 0.249, 16.089], [-10.304, -2.01, 16.161], [-9.562, -4.327, 16.054], [-8.715, -6.512, 16.11], [-7.142, -4.624, 16.023], [-12.727, -1.64, 16.18], [-11.969, -4.006, 16.146], [-11.155, -6.213, 16.067], [-7.102, 1.894, 16.122], [-7.94, -8.834, 16.129], [-10.381, 4.464, 16.065], [-11.575, 3.88, 18.148], [-8.35, 1.282, 18.148], [-7.544, -0.991, 18.148], [-6.738, -3.264, 18.148], [-10.769, 1.607, 18.148], [-9.963, -0.666, 18.148], [-9.156, -2.94, 18.148], [-8.35, -5.212, 18.148], [-7.544, -7.486, 18.148], [-12.382, -0.342, 18.148], [-11.575, -2.615, 18.148], [-10.769, -4.888, 18.148], [-9.963, -7.161, 18.148], [-5.931, 0.957, 18.148], [-13.188, -4.563, 18.148], [-9.156, 3.555, 18.148], [-6.2, -0.45, 20.151], [-9.425, 2.148, 20.151], [-8.619, -0.125, 20.151], [-7.813, -2.398, 20.151], [-11.844, 2.472, 20.151], [-11.038, 0.2, 20.151], [-10.232, -2.074, 20.151], [-9.425, -4.346, 20.151], [-8.619, -6.62, 20.151], [-7.006, -4.671, 20.151], [-12.65, -1.749, 20.151], [-11.844, -4.022, 20.151], [-11.038, -6.295, 20.151], [-7.006, 1.823, 20.151], [-7.813, -8.893, 20.151], [-10.232, 4.421, 20.151]]}, "run_times": ["search of a film's placings with PET-MAD (124 atoms): 234 s on 16 vCPUs (AMD EPYC).", "r²SCAN+rVV10 relaxation of a slab (124 atoms): 1,264 s on 60 vCPUs (Intel Xeon).", "r²SCAN+rVV10 relaxation of a slab, 4 runs (60 to 64 atoms): 60 to 1,644 s each on 16 vCPUs (AMD EPYC, Intel Xeon).", "r²SCAN+rVV10 levels of a slab (124 atoms): 138 s on 60 vCPUs (Intel Xeon)."]}